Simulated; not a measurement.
{"formula": "RhPdAuSn", "space_group": "F-43m", "property": "relaxed structure and formation energy", "method": {"name": "r²SCAN", "program": "dft", "known_error": "On alloys and other crystals with few anions or none in our tests, it missed measured formation enthalpies by 0.05 eV per atom and volumes by 1.5% on average. Its competing phases and elements may have used any of our builds. Put on one zero, their energies agreed within 0.13 meV per atom in nine of ten, but about one magnetic run in fifty ended in another state."}, "notes": ["A learned potential took the relaxation's first steps, and DFT finished it. No distortion of lower symmetry was looked for, except any that an order of spins or orbitals brings, so the crystal may be unstable against one.", "The values with spin–orbit coupling rest on a further run, with no atom moved. All the others leave it out.", "The hull is built from a list of measured and predicted phases of these elements, in the same method. Most of those were relaxed by a learned potential and then loosely by DFT, which in a few left the potential's cell as it was.", "In our tests the cohesive energies of 22 transition metals missed by 0.4 eV per atom on average, and a compound carries its elements' errors in proportion.", "The states at the Fermi level are averaged over about 0.1 eV.", "The formation energy is relative to fcc Rh, fcc Pd (ferromagnetic in r²SCAN, unlike the real metal; the moments lower that metal by about 10 meV per Pd atom), fcc Au and grey Sn.", "Our list of phases has no other structure of this formula, so none was compared.", "r²SCAN puts grey tin, the reference for Sn, about 0.1 eV per atom too far below white tin, the metal (against the real difference in Mehl et al., arXiv:2010.07168). So a metal's formation energy can be about 0.1 eV too high for each Sn atom, as our fit to measured intermetallics also finds, with a wide scatter. That changes its energy above the hull only where elemental Sn is a competing phase."], "structure": {"cell": {"a": 6.406}, "sites": [["Rh", "4a", 0, 0, 0], ["Pd", "4b", 0.5, 0.5, 0.5], ["Au", "4c", 0.25, 0.25, 0.25], ["Sn", "4d", 0.75, 0.75, 0.75]], "relaxed_in": "r²SCAN", "before_relaxation": {"source": "a calculated one from the Alexandria database", "space_group": "F-43m", "cell": {"a": 6.471}, "sites": [["Rh", "4a", 0, 0, 0], ["Pd", "4b", 0.5, 0.5, 0.5], ["Au", "4c", 0.25, 0.25, 0.25], ["Sn", "4d", 0.75, 0.75, 0.75]]}}, "values": {"formation_energy_eV_per_atom": -0.291, "energy_above_hull_meV_per_atom": 56, "cohesive_energy_eV_per_atom": 4.35, "band_gap_eV": 0.0, "states_at_fermi_level_per_eV_per_atom": 0.55, "unenhanced_sommerfeld_coefficient_mJ_per_K2_per_mol_of_atoms": 1.29, "density_g_per_cm3": 13.26, "volume_Å3_per_atom": 16.43, "magnetic_order": "none", "formation_energy_with_spin_orbit_eV_per_atom": -0.291, "band_gap_with_spin_orbit_eV": 0.0, "states_at_fermi_level_with_spin_orbit_per_eV_per_atom": 0.55, "dimensions_of_bonding": 3, "is_polar": false, "nearest_neighbours_Å": {"Pd–Au": 2.77, "Rh–Sn": 2.77}, "neighbours": {"Rh": "4 Sn at 2.77 Å, 4 Au at 2.77 Å and 6 Pd at 3.20 Å", "Pd": "4 Au at 2.77 Å, 4 Sn at 2.77 Å and 6 Rh at 3.20 Å", "Au": "4 Pd at 2.77 Å, 4 Rh at 2.77 Å and 6 Sn at 3.20 Å", "Sn": "4 Rh at 2.77 Å, 4 Pd at 2.77 Å and 6 Au at 3.20 Å"}, "lowest_mixture_of_other_formulas": [{"formula": "RhPdSn", "space_group": "Pnma", "share_of_atoms": 0.75, "formation_energy_eV_per_atom": -0.463, "structure_is_from": "OQMD"}, {"formula": "Au", "share_of_atoms": 0.25}], "energy_above_that_mixture_meV_per_atom": 56}, "notes_on_the_results": {"notes": ["No lower state came from starting with parallel or opposed spins."]}, "run_times": {"relaxation_and_ground_state": ["The learned potential PET-MAD, first guess at the structure, which DFT may not use (4 atoms): 11 s on 4 vCPUs (AMD EPYC).", "r²SCAN single point, 7 runs: from 6 s (4 atoms, 8×8×8 k-mesh, light settings) to 33 s (8 atoms, 256 k-points, spin-polarised, light settings) on 4 vCPUs (Intel Xeon), summing to 1.8 min.", "r²SCAN relaxation, 2 runs (4 atoms): 13 s (8×8×8 k-mesh, 5 steps) and 30 s (15×15×15 k-mesh, 4 steps) on 4 vCPUs (Intel Xeon).", "r²SCAN single point with band energies (4 atoms, 9×9×9 k-mesh, bands at 132 k-points): 16 s on 4 vCPUs (Intel Xeon).", "r²SCAN single point with density of states (4 atoms, 13×13×13 k-mesh): 23 s on 4 vCPUs (Intel Xeon).", "r²SCAN+SOC single point with density of states (4 atoms, 13×13×13 k-mesh): 14 s on 16 vCPUs (Intel Xeon).", "Together these used 17 vCPU-minutes."]}}